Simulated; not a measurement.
{"formula": "Ba5In4Bi5", "space_group": "P4nc", "property": "core-level shift in X-ray photoemission", "of": {"line": "In 3d", "reference": "indium, in space group 139"}, "method": {"name": "r²SCAN without spin–orbit coupling, with a core electron lifted to the Fermi level on one atom in a supercell of 56 atoms, and the valence electrons relaxed (ΔSCF). Our own script subtracts the reference crystal's result", "program": "VASP 6.6.1", "known_error": "In our tests on 43 lines of metals it missed the measured shifts by 0.3 eV on average, and Pd's and Pt's in intermetallics were about 0.6 too high."}, "notes": ["A positive shift is a higher binding energy than the reference's. The initial-state part is from the level's depth in the ground state, and the screening part is positive where the hole is screened less well than in the reference. Satellites, vibrations and surfaces are left out.", "The level's depth is from the crystal's own cell, and the screening part from two runs of the supercell with the same settings, with the hole and without. There the hole's atom is a species of its own, and the others may have softer PAW files.", "The reference was calculated at its measured structure."], "values": {"binding_energy_from_the_fermi_level_eV": 443.66, "binding_energy_shift_eV": -0.24, "initial_state_part_eV": -0.28, "screening_part_eV": 0.04, "counted_from": "the Fermi level", "reference_counted_from": "the Fermi level"}, "structure": {"cell": {"a": 10.633, "c": 9.002}, "sites": [["Ba", "2a", 0, 0, 0], ["Ba", "8c", 0.1049, 0.3115, 0.3223], ["In", "8c", 0.0732, 0.8169, 0.6659], ["Bi", "2a", 0, 0, 0.3852], ["Bi", "8c", 0.1108, 0.6906, 0.005]], "relaxed_in": "r²SCAN+rVV10", "starting_structure": "a calculated one from the Materials Project"}, "ground_state": {"method": "r²SCAN+rVV10", "program": "our DFT code", "energy_above_hull_meV_per_atom": 9, "magnetic_order": "none"}, "notes_on_the_results": {"notes": ["The remaining notes are on the crystal's structure and ground state.", "Spin–orbit coupling takes the ground state's density of states at the Fermi level from 0.61 to 0.46 per eV per atom."]}, "run_times": {"this_property": ["VASP, r²SCAN ground state with its core levels, 2 runs: 42 s (1 atom, 20×20×20 k-mesh) and 20 min (28 atoms, 96 k-points) on 16 vCPUs (AMD EPYC).", "VASP, r²SCAN ΔSCF core-level binding energy from a ground state and a core-hole run, 2 runs: 4.8 min (27 atoms, 75 k-points) and 13 min (56 atoms, 16 k-points) on 16 vCPUs.", "Together these used 10 vCPU-hours.", "Its runs, timed or not, include those on its reference."]}}